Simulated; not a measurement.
{"formula": "La2PdAl", "space_group": "R3m", "property": "plasma frequency and Fermi velocity", "method": {"name": "r²SCAN", "program": "The DFT code and BoltzTraP2 26.3.1", "known_error": "In our tests on 28 metals, its plasma frequencies missed the measured ones by 13% in the median and were mostly too high, most of all in the magnets Fe and FeSn, at 1.7 and 2.6 times the measured."}, "notes": ["BoltzTraP2 interpolated the bands from 208 irreducible k-points. The sums over the Fermi surface are at 300 K, without spin–orbit coupling. The plasma frequency is Drude's, unscreened. All electrons are taken to have one mean free path λ, which isn't calculated. Correlations that make electrons heavier are left out."], "values": {"plasma_frequency_eV": 3.73, "rms_fermi_velocity_1e5_m_per_s": 3.82, "resistivity_times_mean_free_path_1e-16_ohm_m2": 14.1, "lowest_plasma_frequency_eV": 3.36, "highest_plasma_frequency_eV": 4.38, "resistivity_times_mean_free_path_along_best_axis_1e-16_ohm_m2": 10.9, "resistivity_times_mean_free_path_along_worst_axis_1e-16_ohm_m2": 16.4}, "structure": {"cell": {"a": 4.628, "c": 16.4}, "sites": [["La", "3a", 0, 0, 0], ["La", "3a", 0, 0, 0.2101], ["Pd", "3a", 0, 0, 0.4317], ["Al", "3a", 0, 0, 0.7752]], "relaxed_in": "r²SCAN", "starting_structure": "a calculated one from the Alexandria database"}, "ground_state": {"method": "r²SCAN", "program": "dft", "energy_above_hull_meV_per_atom": 91, "magnetic_order": "none"}, "notes_on_the_results": {"notes": ["The plasma frequency is 3.36 eV in the ab plane and 4.38 along c, with a root mean square of 3.73. On their own k-mesh, these sums have 0.92 states per eV and atom at the Fermi level.", "The resistivity times λ is 16.4 × 10⁻¹⁶ Ω m² in the ab plane and 10.9 along c, with a harmonic mean of 14.1."]}, "run_times": {"this_property": ["r²SCAN single point with band energies, 3 runs (4 atoms, 500 k-points): from 24 s (bands at 80 k-points) to 43 s (bands at 320 k-points) on 4 vCPUs (Intel Xeon), summing to 96 s.", "BoltzTraP2, band interpolation and Boltzmann transport, 2 runs (4 atoms, 4 bands): 4 s (80 irreducible k-points) and 4 s (208 irreducible k-points) on 4 vCPUs (AMD EPYC).", "Together these used 6.9 vCPU-minutes."]}}